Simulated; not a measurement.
{"formula": "Pb3Ga3Ge2SbO14", "space_group": "P321", "property": "electronic permittivity and Born charges", "method": {"name": "HSE06 perturbation theory, with the ions held, on the structure from r²SCAN", "program": "dft", "known_error": "In our tests of HSE06 on 19 crystals without moments, the electronic permittivity was typically 2% from the measured one, and at worst 35% too low."}, "notes": ["The indices and the reflectance, at normal incidence, hold well below the gap and above the vibrations, and the polarisability is by Clausius and Mossotti's relation. A single permittivity is a mean over directions, and the single index and the reflectance follow from the mean electronic permittivity. The principal indices are listed lowest first, and the birefringence is their spread.", "Tensors have x along a and y in the plane of a and b, and a Born tensor is that of the atom at its site's listed position, with a row for each direction of the field. An element's sites are numbered in the structure's order.", "The structure's stability wasn't tested in HSE06.", "The values leave out spin–orbit coupling.", "The remaining notes are on the crystal's structure and ground state.", "The gap in r²SCAN is typically 20 to 30% too narrow, by our tests.", "With spin–orbit coupling a gap in r²SCAN is usually too narrow, so it needn't be nearer the real one than the gap without."], "values": {"electronic_permittivity": 3.91, "refractive_index": 1.98, "principal_refractive_indices": [1.971, 1.98, 1.98], "birefringence": 0.009, "reflectance_below_the_gap": 0.108, "electronic_polarisability_Å3_per_formula_unit": 37.4, "electronic_permittivity_tensor": [[3.92, 0, 0], [0, 3.92, 0], [0, 0, 3.88]], "born_charges_e": [{"site": "Pb", "mean": 3.34, "tensor": [[3.58, 0, 0], [0, 3.7, -0.06], [0, 0, 2.74]]}, {"site": "Ga", "mean": 3.15, "tensor": [[3.18, 0, 0], [0, 2.93, 0.17], [0, -0.09, 3.34]]}, {"site": "Ge", "mean": 3.21, "tensor": [[2.97, -0.16, 0], [0.16, 2.97, 0], [0, 0, 3.69]]}, {"site": "Sb", "mean": 4.54, "tensor": [[4.58, 0, 0], [0, 4.58, 0], [0, 0, 4.48]]}, {"site": "O1", "mean": -2.19, "tensor": [[-2.1, 0.11, 0], [-0.11, -2.1, 0], [0, 0, -2.38]]}, {"site": "O2", "mean": -2.18, "tensor": [[-2.03, 0.27, 0.61], [0.18, -2.26, 0.28], [0.62, 0.17, -2.24]]}, {"site": "O3", "mean": -2.16, "tensor": [[-2.6, 0.2, 0], [0.04, -1.9, -0.18], [-0.03, -0.2, -1.98]]}]}, "structure": {"cell": {"a": 8.465, "c": 5.126}, "sites": [["Pb", "3e", 0.4207, 0, 0], ["Ga", "3f", 0.7523, 0, 0.5], ["Ge", "2d", "1/3", "2/3", 0.4758], ["Sb", "1a", 0, 0, 0], ["O", "2d", "1/3", "2/3", 0.8114], ["O", "6g", 0.0903, 0.2164, 0.7692], ["O", "6g", 0.1655, 0.7041, 0.3308]], "relaxed_in": "r²SCAN", "starting_structure": "a calculated one from the Materials Cloud three-dimensional crystals database, as copied in the data set Massive Atomic Diversity"}, "ground_state": {"method": "r²SCAN", "program": "dft", "energy_above_hull_meV_per_atom": 0, "magnetic_order": "none"}, "run_times": {"this_property": ["HSE06 single point (23 atoms, 9 k-points): 23 s on 16 vCPUs (Intel Xeon).", "HSE06 DFPT permittivity and Born charges with their ground state (23 atoms, 9 k-points, further k-points of its own for the field's response): 85 s on 16 vCPUs (Intel Xeon).", "Together these used 29 vCPU-minutes."]}}